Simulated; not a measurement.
{"formula": "LiPbAcS3", "space_group": "P2_1/m", "property": "spin–orbit splittings at the band edges", "method": {"name": "r²SCAN with spin–orbit coupling", "program": "dft", "known_error": "In our tests on 11 semiconductors with no atom heavier than tellurium, r²SCAN's split-off energies were typically 5% under the measured ones (in Carrier and Wei, arXiv:cond-mat/0403409), while its gaps are usually too narrow, and its spin splittings have had only one test against measurement (Sakano et al., arXiv:1205.3005)."}, "notes": ["The bands, and so the gap, were made self-consistent with spin–orbit coupling, with no atom moved.", "The crystal has an inversion, which with time reversal keeps every level twofold, so no band's spins are split.", "Coordinates of k are in the reciprocal axes of the conventional cell.", "The remaining notes are on the crystal's structure and ground state.", "The gap in r²SCAN+rVV10 is typically 20 to 30% too narrow, by our tests.", "With spin–orbit coupling a gap in r²SCAN+rVV10 is usually too narrow, so it needn't be nearer the real one than the gap without."], "structure": {"cell": {"a": 8.675, "b": 4.08, "c": 8.807, "beta": 100.61}, "sites": [["Li", "2e", 0.0948, 0.25, 0.0926], ["Pb", "2e", 0.6541, 0.25, 0.6679], ["Ac", "2e", 0.1683, 0.25, 0.723], ["S", "2e", 0.1011, 0.25, 0.3689], ["S", "2e", 0.5948, 0.25, 0.3403], ["S", "2e", 0.8134, 0.25, 0.0148]], "relaxed_in": "r²SCAN+rVV10", "starting_structure": "a calculated one from the Alexandria database"}, "values": {"r²SCAN_gap_without_the_coupling_eV": 2.37, "r²SCAN_gap_with_the_coupling_eV": 2.2, "valence_top_at": "near k = (0.44, 0, 0.18)", "conduction_bottom_at": "zone-boundary point k = (0.5, 0, −0.5)", "valence_spin_splitting_meV": 0, "valence_spin_splitting_coefficient_α_eV_Å": 0, "conduction_spin_splitting_meV": 0, "conduction_spin_splitting_coefficient_α_eV_Å": 0}, "ground_state": {"method": "r²SCAN+rVV10", "program": "dft", "energy_above_hull_meV_per_atom": 56, "magnetic_order": "none"}, "notes_on_the_results": {"notes": ["Without the coupling, neither edge is a threefold level that lies clear of the other bands, so no split-off energy is given."]}, "run_times": {"this_property": ["r²SCAN single point, 2 runs (12 atoms): 13 s (36 k-points) and 60 s (140 k-points) on 4 vCPUs (Intel Xeon).", "r²SCAN single point with band energies (12 atoms, 36 k-points, bands at 73 k-points): 11 s on 16 vCPUs (Intel Xeon).", "r²SCAN single point with band energies, 2 runs (12 atoms, 36 k-points): 31 s (bands at 22 k-points) and 37 s (bands at 32 k-points) on 4 vCPUs (Intel Xeon).", "r²SCAN+SOC single point with band energies (12 atoms, 36 k-points, with a search for the band edges over many further k-points): 4.7 min on 16 vCPUs (Intel Xeon).", "Together these used 88 vCPU-minutes."]}}